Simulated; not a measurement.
{"formula": "KBOF2", "space_group": "P2_1/c", "property": "point defect", "of": {"defect": "B vacancy", "site": ["B", "4e", 0.346, 0.2332, 0.8654]}, "method": {"name": "r²SCAN supercell at one k-point, searched from several starting structures in PBEsol, corrected for its size, and set against HSE06's band edges", "program": "VASP 6.6.1, with our DFT code for the band edges and the permittivity, and pydefect 0.10.1 for the correction"}, "notes": ["Only the nearest neighbours are listed, so longer bonds may be left out.", "The remaining notes are on the crystal's structure and ground state.", "The gap in r²SCAN is typically 20 to 30% too narrow, by our tests."], "caution": "Some of these results are doubtful; see the notes after them.", "values": {"stable_charges": null, "transition_levels": null, "formation_energy_with_fermi_level_at_valence_band_top_eV": null, "formation_energy_with_fermi_level_in_mid_gap_eV": null}, "structure": {"cell": {"a": 9.732, "b": 6.919, "c": 15.077, "beta": 128.7}, "sites": [["K", "4e", 0.1039, 0.0928, 0.431], ["K", "4e", 0.2852, 0.5664, 0.5823], ["K", "4e", 0.347, 0.7163, 0.8527], ["B", "4e", 0.0844, 0.1476, 0.1762], ["B", "4e", 0.2859, 0.1079, 0.6913], ["B", "4e", 0.346, 0.2332, 0.8654], ["O", "4e", 0.1414, 0.2386, 0.6256], ["O", "4e", 0.1999, 0.1392, 0.2967], ["O", "4e", 0.3576, 0.0828, 0.8062], ["F", "4e", 0.051, 0.549, 0.6313], ["F", "4e", 0.0896, 0.7152, 0.3665], ["F", "4e", 0.2292, 0.5818, 0.1357], ["F", "4e", 0.3431, 0.1514, 0.9531], ["F", "4e", 0.421, 0.1662, 0.6827], ["F", "4e", 0.4902, 0.6547, 0.0692]], "relaxed_in": "r²SCAN", "starting_structure": "a measured one from the Crystallography Open Database"}, "ground_state": {"method": "r²SCAN", "program": "our DFT code", "energy_above_hull_meV_per_atom": 0, "magnetic_order": "none"}, "notes_on_the_results": {"notes": ["Charges from +1 to −3 were calculated, in a supercell of 120 atoms whose images lie 11.9 Å apart. There, at one mean-value k-point, away from Γ, VASP relaxed 41 defect structures with PBEsol, and then, with r²SCAN, the best at each charge that the defect held. A relaxation stops, often at its first step in the second functional, once it is predicted to gain under 4 meV more in the first or 8 meV in the second, and that gain is counted. One that runs out of steps may have up to 50 meV left. The size correction (after Kumagai and Oba) uses a static permittivity of 4.8 to 5.6 by axis. Of two sites it is on the one that is lowest at a charge of −3, by 0.04 eV in PBEsol. Its other charges were started only there, and on another site its levels may differ.", "The band edges are HSE06's, by our DFT code, 8.1 eV apart. Aligned by the mean electrostatic potential, HSE06's valence-band top lies 0.93 eV below r²SCAN's, and its conduction-band bottom 0.23 eV above r²SCAN's, whose gap is 6.96 eV with the supercell's settings. Unless it is said below, a deep level stays put while those edges move, so its depth changes by that edge's shift.", "The defect's levels aren't settled, since at a charge of +1 a run didn't finish or didn't settle.", "The study goes on without counting those runs of the defect, so none of the numbers below is settled. That leaves no calculated state at a charge of +1, though one there may be stable. It may lie far lower, so any formation energy below may be far too high, and any charge beyond those that were calculated is a guess. As the Fermi level rises through the gap, the defect's charge goes from 0 to −1, then −3. (0/−1) lies 3.50 eV above the valence-band top and 4.61 eV below the conduction-band bottom. (−1/−3) lies 4.90 eV above the valence-band top and 3.21 eV below the conduction-band bottom. It takes more than one electron at once, but there the charge −2 lies 0.03 eV higher, so near that a negative U isn't shown.", "At a charge of −3, one K atom nearby moves 1.8 Å towards the site, and then has 4 F at 2.46 to 2.84 Å and 2 O at 2.71 Å, while one other K atom moves 1.0 Å away from the site. At a charge of −1, its 2 nearest O (at first 1.42 Å away) move about 0.1 Å inwards, and its 2 nearest F (at first 1.46 Å away) move by 0.5 to 0.8 Å outwards, and two O have formed a bond of 1.47 Å. At a charge of 0, with one unpaired electron and 65% of the atoms' spin on one O, one F atom nearby moves 3.3 Å, into the empty site, and then has 1 B at 1.41 Å, and two O have formed a bond of 1.35 Å.", "Formation energy, not settled: 3.44 eV with the Fermi level in mid-gap (4.00 eV at the valence-band top and −7.03 eV at the conduction-band bottom), under the conditions of growth that favour the defect most, with a chemical potential, counted from the element at 0 K, of −5.18 eV for B, in equilibrium with O₂ gas at 1000 K and 1 bar, solid KF from the Materials Project and solid KBF₄ from the Materials Project. Under the conditions that favour it least, it costs 5.04 eV more. Where the energy is below zero, the defect would form until it had moved the Fermi level.", "At a charge of 0 the defect can capture an electron from the conduction-band bottom, which frees 4.61 eV. Its luminescence isn't settled, since its levels aren't, so these numbers are only for information. The atoms then rearrange, by 21.0 amu^½ Å in mass-weighted distance, and give 2.79 eV to phonons, so the emission peaks at 1.82 eV. Of that relaxation, 0.58 eV is the correction for the cell's size, mostly for the ions' polarisation beyond it. The motion and its forces are only those within the cell. An atom moves by 1.5 Å or more, so that distance is too long if a like site lies nearer. By the forces that set off that motion, the phonons' mean energy is 77 meV, and so the Huang–Rhys factor is 36. That makes the band 1.09 eV wide at half its height in the cold, and 1.15 eV at 300 K. The two states' parabolas cross 0.30 eV up, which is the classical barrier to capture without light. Any error in HSE06's gap passes into these energies.", "At a charge of +1 at least one starting structure didn't settle, or rearranged the whole cell, and is left out. It didn't settle on every site, so a lower one may have been missed. At a charge of −1 or above, the vacancy's holes can bond the anions around it in many ways. So further starting structures brought those anions together, or moved one towards the empty site. The most promising new structures, if any, were also relaxed in r²SCAN, and count where it finds them clearly lower. A still lower one isn't ruled out."], "on_the_method": {"known_error": "This sort of defect wasn't checked systematically, but donors' levels deeper than 0.1 eV were 0.4 eV from measured ones on average, and anion vacancies' 0.6 eV; formation energies were 0.5 eV off for Schottky and Frenkel pairs, nearly all in halides, and a like calculation of neutral oxygen vacancies was 0.8 eV off."}}, "run_times": {"this_property": ["Our DFT code, r²SCAN single point (60 atoms, 12 k-points): 32 s on 4 vCPUs (Intel Xeon Platinum 8375C).", "Our DFT code, HSE06 single point (60 atoms, 8 k-points): 3.5 min on 32 vCPUs (Intel Xeon).", "Our DFT code, r²SCAN single point with band energies (60 atoms, 45 k-points, bands at 4 k-points): 18 s on 16 vCPUs (Intel Xeon).", "Our DFT code, r²SCAN DFPT Γ-point phonons, permittivity and Born charges with their ground state (60 atoms, 12 k-points, further k-points of its own for the field's response): 9 s on one H100 GPU.", "pydefect, finite-size charge corrections, 37 runs: 2 to 4 s each on 4 vCPUs, summing to 91 s.", "Its runs, timed or not, include those on the perfect crystal, and any on an element, but not those behind its hull of competing phases."]}}